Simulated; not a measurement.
{"title": "Selective deposition: a molecule's loss from a full layer of MeSO₃H [methanesulfonic acid] on bare Ru(0001), by H₂O [water]", "notation": "A star marks what is bound to the surface. Where an atom or a bond is called the face's, it may be the layer's.", "scope": "Only a few sorts of loss were searched, and “the by-product” is whatever leaves the layer. The co-reactant has to react within the layer. Any that splits elsewhere on the metal and diffuses in is left out. No other isomer of what leaves was searched.", "series": [{"series": "Selective deposition: a molecule's loss from a layer of MeSO₃H [methanesulfonic acid] on each surface, by H₂O [water]", "what_changes": "the surface"}, {"series": "Selective deposition: a molecule's loss from a layer of each inhibitor on bare Ru(0001), by H₂O [water]", "what_changes": "the inhibitor"}, {"series": "Selective deposition: a molecule's loss from a layer of MeSO₃H [methanesulfonic acid] on bare Ru(0001), by each co-reactant", "what_changes": "the co-reactant"}], "method": {"slab": "The slab was cut from the bulk crystal, with 4 atomic layers. The lowest 2 are held at the bulk's places. Its pattern was then repeated in a wider cell. It carries a layer of CH₃SO₃ from MeSO₃H, held by O–Ru bonds (MeSO₃H → CH₃SO₃* + ½ H₂), with 9 in the cell, or 5.7 per nm². Learned potentials proposed that packing, and it's full by our own criterion. For each sort of loss up to three molecules were tried, from the half that the potential finds better held (or the nearest pairs, for a disulfide), and the easiest is given. A weaker one may go sooner, and the last ones later. For this record DFT relaxed all but the 50 held atoms of the slab's 172 (Ru₁₀₀C₉H₂₇S₉O₂₇), in a periodic cell of 13.49 by 13.49 Å at 120° (1.57 nm²) that is 27.5 Å high.", "dft": "Plane-wave PAW DFT, with a cutoff of 540 eV (around which the plane waves fade out), a 2×2 mesh of k-points shifted from Γ by 0.5 and 0.5 of a step, Gaussian smearing of 0.2 eV and a dipole correction. Each gas is one molecule in a box, at the same cutoff. Structures were converged on r²SCAN+rVV10's own forces, to 0.03 eV/Å unless a doubt says otherwise, by our optimiser, in which a learned potential only chooses the next point. Each energy is then a single point with a search for lower electronic states, magnetic ones included. The values in optB88-vdW, rev-vdW-DF2 and RPBE are such single points on r²SCAN+rVV10's structures, and not those methods' own minima or saddles. RPBE has no dispersion term, so can put a state that dispersion binds, as it does a large adsorbed molecule, far too high.", "search_for_poses": "The bound state is the lowest unreacted one that the searches for reactions met, so only places near the reacting sites were tried.", "search_for_reactions": "The sorts of reaction were chosen by rule, from the molecule's groups and the face's sites. Each was searched with the potential PET-MAD (PET-MAD-S 1.6, learned from r²SCAN without spin), with D3(BJ) added, from many docked starts at a few sites of each kind, by climbing from half-made bonds and by driving them. DFT followed the likeliest paths of the likeliest sorts, going by their tops and by how firmly their products are held. A product is its own path's, and a lower one may lie at another site. A saddle has a negative curvature in DFT, and was followed down on both sides. No barrier was searched for between the gas, the bound state and a path's own start. A lower path, or another reaction altogether, may exist.", "warnings": "The optimiser's points go through the program's interface for dynamics, which can warn of a trajectory's energy whenever the search jumps to an unrelated structure. A real change of electronic state at a given structure shows against its single point, and is then listed as a doubt.", "states": "All of these are r²SCAN+rVV10's, unless a key names another method. An atom's number is its place in the cell, and a bonded neighbour is any atom within about 1.3 times the sum of the covalent radii, which at a saddle can be a mere contact. Energies count from the surface before the step, with any arriving gas far away. An imaginary wavenumber is from DFT's curvature along a direction that the optimiser's model gave, so its size is a lower limit. Where a molecule has no bound empty level, its LUMO is a state of its box. The dipole is the whole cell's, and is positive where its positive end is on top. Lists of vibrations hold the other atoms still, and so can give a smaller imaginary one. Positions are those of the molecule and the atoms that hold it, with the vacuum along +z."}, "known_errors": ["This method's transition states missed our check against measurements: r²SCAN+rVV10 put 18 of 19, mostly of small molecules on silicon and metals, lower against the gas than experiments do, and was off by 0.38 eV on average (76% of their mean size, or 3.7 decades in a rate at 250 °C), and rev-vdW-DF2 by 0.30 eV (59%). A second check judged r²SCAN+rVV10's mean errors by pass marks that we fixed beforehand. Its measurements are mostly of small molecules, and its desorptions mostly of weakly bound ones, near 200 K. The 55 free-energy barriers to desorption from metals were 22% off, mostly too high, which passes, but is no better than guessing one value for all (rev-vdW-DF2 was 30% off, mostly too low, and misses). Without Au and Ag r²SCAN+rVV10's error is 32%, which would miss. The 31 on bare oxides and graphite were 18% off, which passes (rev-vdW-DF2 was 29% off, and misses). The 20 prefactors of desorption were 1.5 decades off, mostly too high, which only just passes, but is no better than guessing one value for all. The 16 free-energy barriers to a first reaction on metals were 26% off, mostly too low, which misses (rev-vdW-DF2 was 26% off, mostly too low, and misses). The 14 free-energy barriers to a layer's decomposition on metals were 51% off, mostly too high, which misses, and is no better than guessing one value for all (rev-vdW-DF2 was 50% off, and misses). The worst was four times too high, in a perfect layer that left its fragments no free site, and 3 more layers gave no value. The 10 chances that a precursor reacts at a collision were 4.2 decades off, too high in 8, which misses, and is no better than guessing one value for all (rev-vdW-DF2 was 4.0 decades off, too high in 8, and misses). About half of those references are our estimates from the dose that saturates a face, whereas the calculation is for its best site. The 12 chances that H₂ or CH₄ reacts at a collision with a metal were 1.6 decades off, too high in 12, which passes (rev-vdW-DF2 was 1.0 decades off, too high in 10, and passes). The 43 full layers' densities were 27% off, which misses. On metals the outcome was right for 42 of 43 molecules that react on heating, and 18 of 27 that leave whole, which misses. Another 5 of its slowest cases hadn't ended. No rate was checked for a precursor of Mo, Ru or Hf, on a native oxide, or for any precursor on a layer.", "Outside the rates, energies are electronic ones, extrapolated to no smearing, with no zero-point, thermal or entropy terms and no spin–orbit coupling. They hold for this slab and coverage, and the slab's size wasn't varied for this case.", "The layer is one small, perfect patch, and its neighbours' rearranging adds noise to every energy. A molecule beside a gap, a step or an earlier loss may go much sooner. One that has made further bonds to the face or to its neighbours, which this layer leaves out, may go much later.", "These are calculated steps on ideal slabs, and no forecast of whether or where a film grows, even where the methods agree. A rule that we built on such steps called 22 of 50 published cases of selective deposition rightly (44%), where always saying “no selectivity” gets 25."], "doubts": ["Some of these results are doubtful; see the notes after them."], "binding": {"reference": "The binding counts from another form of the surface, 0.23 eV below the prepared one in r²SCAN+rVV10, which was met in this search, so that the surface's own rearrangement isn't taken for binding. “The surface alone” below is that form, whose levels and dipole can differ from the prepared one's.", "value": {"quantity": "adsorption energy, which is negative where it binds. With its sign turned it's the barrier to desorption, if none lies in the way of adsorption", "eV": {"r²SCAN+rVV10": -0.53, "optB88-vdW": -0.51, "rev-vdW-DF2": -0.48, "RPBE": -0.31}, "agreement": "The slab's 3 methods with dispersion agree on the sign, and span 0.05 eV, or 9% of r²SCAN+rVV10's value. RPBE, without dispersion, has the same sign as r²SCAN+rVV10."}, "held_by": "1 hydrogen bond between its H and the face's O", "shortest_distances_Å": {"its H to the face's O": 1.76}, "states": {"the surface alone": {"bonded_neighbours_Å": {"O153": "S150 1.46"}, "bader_charges_e": {"O153": -1.43}, "work_function_eV": 3.29, "dipole_e_Å": 1.54}, "the free molecule": {"bonded_neighbours_Å": {"O173": "H174 0.96, H175 0.96", "H175": "O173 0.96"}, "bader_charges_e": {"O173": -1.13, "H175": 0.57}, "homo_lumo_gap_eV": {"r²SCAN+rVV10": 7.22}}, "the bound molecule": {"bonded_neighbours_Å": {"O153": "S150 1.47", "O173": "H174 0.96, H175 0.98", "H175": "O173 0.98"}, "bader_charges_e": {"O153": -1.43, "O173": -1.21, "H175": 0.63, "sum over the atoms from the gas": -0.03}, "work_function_eV": 3.22, "dipole_e_Å": 1.59}}, "vibrations": {"method": "r²SCAN+rVV10, harmonic, with imaginary wavenumbers written as negative", "moving_atoms": "H2O2", "zero_point_energy_less_the_reactants_eV": 0.07, "wavenumbers_per_cm": [3870, 3424, 1671, 923, 722, 441, 364, 330, 157, 141, 79, 52]}, "positions_Å": "S150 -1.32 10.15 18.34; O153 -0.73 8.83 18.02; O173 -0.90 6.36 19.16; H174 -0.51 6.39 20.04; H175 -0.86 7.28 18.84"}, "reactions": [{"sort": "the group's replacement by the co-reactant", "equation": "CH₃O₃S* + H₂O → MeSO₃H + OH*", "reacting_bonds": {"where_the_path's_search_began": "at a Ru atom bonded to one O and nine Ru, for the second molecule that was tried", "bonds_to_form": ["H174–O104"], "bonds_to_break": ["O173–H174"], "pairs_that_the_search_drew_together": ["O173–Ru93"], "bonds_free_to_break_or_stay": ["O103–Ru94", "O104–Ru93", "O105–Ru89"]}, "outcome": "Three saddles were found on the path.", "doubts": ["Some of these results are doubtful; see the notes after them."], "reference": "Its energies count from another form of the surface, 0.23 eV below the prepared one in r²SCAN+rVV10.", "values": [{"quantity": "barrier, from the bound molecule to the highest saddle", "eV": {"r²SCAN+rVV10": 2.32, "optB88-vdW": 2.51, "rev-vdW-DF2": 2.66, "RPBE": 4.48}, "agreement": "The slab's 3 methods with dispersion span 0.34 eV, or 15% of r²SCAN+rVV10's value."}, {"quantity": "energy of the highest saddle, from the reactants apart", "eV": {"r²SCAN+rVV10": 1.8, "optB88-vdW": 2.0, "rev-vdW-DF2": 2.18, "RPBE": 4.17}, "agreement": "The slab's 3 methods with dispersion agree on the sign, and span 0.38 eV, or 21% of r²SCAN+rVV10's value. RPBE, without dispersion, has the same sign as r²SCAN+rVV10."}, {"quantity": "reaction energy with all the products on the surface, from the reactants apart", "eV": {"r²SCAN+rVV10": 0.18, "optB88-vdW": 0.12, "rev-vdW-DF2": 0.26, "RPBE": 0.73}, "agreement": "The slab's 3 methods with dispersion agree on the sign, and span 0.14 eV, or 78% of r²SCAN+rVV10's value. RPBE, without dispersion, has the same sign as r²SCAN+rVV10."}, {"quantity": "reaction energy with the by-product in the gas, from the reactants apart", "eV": {"r²SCAN+rVV10": 1.33, "optB88-vdW": 1.34, "rev-vdW-DF2": 1.32, "RPBE": 1.1}, "agreement": "The slab's 3 methods with dispersion agree on the sign, and span 0.02 eV, or 2% of r²SCAN+rVV10's value. RPBE, without dispersion, has the same sign as r²SCAN+rVV10."}, {"quantity": "desorption energy of the by-product, which includes the surface's relaxation afterwards, with no barrier searched for", "eV": {"r²SCAN+rVV10": 1.16, "optB88-vdW": 1.21, "rev-vdW-DF2": 1.05, "RPBE": 0.38}, "agreement": "The slab's 3 methods with dispersion agree on the sign, and span 0.16 eV, or 14% of r²SCAN+rVV10's value. RPBE, without dispersion, has the same sign as r²SCAN+rVV10."}], "notes": ["Where two minima follow each other on the path, the saddle between them wasn't located. They can differ in conformation or in bonding."], "states": [{"state": "the path's start", "is": "a minimum", "energy_eV": -0.26, "lengths_Å": {"H174–O104": 3.03, "O173–H174": 0.97, "O173–Ru93": 5.32, "O103–Ru94": 2.15, "O104–Ru93": 2.2, "O105–Ru89": 2.12}, "other_bonds_since_the_reactants": "Ru99–O152 formed"}, {"state": "saddle 1", "is": "a saddle", "energy_eV": 1.8, "lengths_Å": {"H174–O104": 1.51, "O173–H174": 0.98, "O173–Ru93": 3.15, "O103–Ru94": 2.49, "O104–Ru93": 4.3, "O105–Ru89": 2.1}, "angles_deg": {"O173–H174–O104": 167, "Ru93–O104–H174": 48}, "imaginary_wavenumber_per_cm": 156, "bonded_neighbours_Å": {"Ru89": "O105 2.10, 9 Ru at 2.56 to 2.73", "Ru93": "9 Ru at 2.55 to 2.73", "Ru94": "9 Ru at 2.58 to 2.75", "O103": "S102 1.46", "O104": "S102 1.46", "O105": "S102 1.48, Ru89 2.10", "O173": "H175 0.96, H174 0.98", "H174": "O173 0.98"}, "bader_charges_e": {"Ru89": 0.23, "Ru93": 0.08, "Ru94": 0.16, "O103": -1.35, "O104": -1.4, "O105": -1.33, "O173": -1.26, "H174": 0.63}, "work_function_eV": 3.01, "dipole_e_Å": 1.77, "other_bonds_since_the_reactants": "Ru99–O152 formed"}, {"state": "intermediate 1", "is": "a minimum", "energy_eV": 0.89, "lengths_Å": {"H174–O104": 1.44, "O173–H174": 1.0, "O173–Ru93": 2.05, "O103–Ru94": 2.29, "O104–Ru93": 4.11, "O105–Ru89": 2.16}, "other_bonds_since_the_reactants": "Ru99–O152 formed"}, {"state": "saddle 2", "is": "a saddle", "energy_eV": 1.49, "lengths_Å": {"H174–O104": 1.47, "O173–H174": 1.01, "O173–Ru93": 2.04, "O103–Ru94": 2.45, "O104–Ru93": 4.26, "O105–Ru89": 3.25}, "angles_deg": {"O173–H174–O104": 170, "Ru93–O104–H174": 15}, "imaginary_wavenumber_per_cm": 99, "bonded_neighbours_Å": {"Ru89": "9 Ru at 2.55 to 2.71", "Ru93": "O173 2.04, 9 Ru at 2.54 to 2.72", "Ru94": "9 Ru at 2.57 to 2.73", "O103": "S102 1.48", "O104": "S102 1.49", "O105": "S102 1.44", "O173": "H175 0.97, H174 1.01, Ru93 2.04", "H174": "O173 1.01"}, "bader_charges_e": {"Ru89": 0.1, "Ru93": 0.26, "Ru94": 0.17, "O103": -1.38, "O104": -1.41, "O105": -1.39, "O173": -1.22, "H174": 0.66}, "work_function_eV": 2.97, "dipole_e_Å": 1.81, "other_bonds_since_the_reactants": "Ru99–O152 formed"}, {"state": "intermediate 2", "is": "a minimum", "energy_eV": 0.33, "lengths_Å": {"H174–O104": 1.62, "O173–H174": 0.99, "O173–Ru93": 2.07, "O103–Ru94": 3.62, "O104–Ru93": 4.37, "O105–Ru89": 4.55}, "other_bonds_since_the_reactants": "Ru89–O103 and Ru99–O152 formed"}, {"state": "intermediate 3", "is": "a minimum", "energy_eV": -0.01, "lengths_Å": {"H174–O104": 2.67, "O173–H174": 0.99, "O173–Ru93": 2.39, "O103–Ru94": 6.07, "O104–Ru93": 4.63, "O105–Ru89": 6.13}, "other_bonds_since_the_reactants": "Ru99–O152 formed"}, {"state": "saddle 3", "is": "a saddle", "energy_eV": 0.4, "lengths_Å": {"H174–O104": 1.18, "O173–H174": 1.26, "O173–Ru93": 2.26, "O103–Ru94": 5.38, "O104–Ru93": 4.27, "O105–Ru89": 6.09}, "angles_deg": {"O173–H174–O104": 155, "Ru93–O104–H174": 29}, "imaginary_wavenumber_per_cm": 618, "bonded_neighbours_Å": {"Ru89": "O173 2.25, 9 Ru at 2.55 to 2.72", "Ru93": "O173 2.26, 9 Ru at 2.54 to 2.74", "Ru94": "9 Ru at 2.53 to 2.69", "O103": "S102 1.44", "O104": "H174 1.18, S102 1.53", "O105": "S102 1.45", "O173": "H175 0.98, Ru89 2.25, Ru93 2.26", "H174": "O104 1.18"}, "bader_charges_e": {"Ru89": 0.18, "Ru93": 0.18, "Ru94": 0.1, "O103": -1.4, "O104": -1.37, "O105": -1.42, "O173": -1.18, "H174": 0.66}, "work_function_eV": 3.22, "dipole_e_Å": 1.59, "other_bonds_since_the_reactants": "Ru99–O152 formed"}, {"state": "intermediate 4", "is": "a minimum", "energy_eV": 0.18, "lengths_Å": {"H174–O104": 1.06, "O173–H174": 2.85, "O173–Ru93": 2.16, "O103–Ru94": 5.62, "O104–Ru93": 4.63, "O105–Ru89": 6.34}, "other_bonds_since_the_reactants": "Ru89–O173, Ru94–O173 and Ru99–O152 formed"}, {"state": "the path's end", "is": "a minimum", "energy_eV": 0.18, "lengths_Å": {"H174–O104": 1.05, "O173–H174": 2.95, "O173–Ru93": 2.3, "O103–Ru94": 5.46, "O104–Ru93": 4.87, "O105–Ru89": 6.51}, "bonded_neighbours_Å": {"Ru89": "O173 2.13, 9 Ru at 2.54 to 2.72", "Ru93": "O173 2.30, 9 Ru at 2.54 to 2.72", "Ru94": "O173 2.15, 9 Ru at 2.54 to 2.74", "O103": "S102 1.44", "O104": "H174 1.05, S102 1.56", "O105": "S102 1.43", "O173": "H175 0.97, Ru89 2.13, Ru94 2.15, Ru93 2.30", "H174": "O104 1.05"}, "bader_charges_e": {"Ru89": 0.22, "Ru93": 0.18, "Ru94": 0.21, "O103": -1.39, "O104": -1.35, "O105": -1.4, "O173": -1.14, "H174": 0.67}, "work_function_eV": 2.74, "dipole_e_Å": 2.01, "other_bonds_since_the_reactants": "Ru89–O173, Ru94–O173 and Ru99–O152 formed"}, {"state": "the surface after the step", "is": "a minimum", "lengths_Å": {"O173–Ru93": 2.19}, "bonded_neighbours_Å": {"Ru89": "O173 2.25, 9 Ru at 2.55 to 2.73", "Ru93": "O173 2.19, 9 Ru at 2.54 to 2.73", "Ru94": "O173 2.14, 9 Ru at 2.53 to 2.74", "O173": "H175 0.98, Ru94 2.14, Ru93 2.19, Ru89 2.25"}, "bader_charges_e": {"Ru89": 0.19, "Ru93": 0.21, "Ru94": 0.22, "O173": -1.15}, "work_function_eV": 2.57, "dipole_e_Å": 2.15, "other_bonds_since_the_reactants": "Ru89–O173, Ru94–O173 and Ru99–O152 formed"}, {"state": "the leaving gas", "is": "a molecule of CH₄SO₃", "lengths_Å": {"H174–O104": 0.97}, "bonded_neighbours_Å": {"O103": "S102 1.43", "O104": "H174 0.97, S102 1.61", "O105": "S102 1.42", "H174": "O104 0.97"}, "bader_charges_e": {"O103": -1.38, "O104": -1.24, "O105": -1.37, "H174": 0.62}, "homo_lumo_gap_eV": {"r²SCAN+rVV10": 7.47}}], "vibrations_at_its_top": {"method": "r²SCAN+rVV10, harmonic, with imaginary wavenumbers written as negative", "moving_atoms": "CH5O7S", "zero_point_energy_less_the_reactants_eV": 0.15, "wavenumbers_per_cm": [3746, 3364, 3272, 3153, 3065, 1619, 1479, 1440, 1304, 1201, 1103, 1035, 998, 969, 905, 890, 885, 873, 743, 617, 589, 574, 536, 515, 505, 497, 474, 446, 416, 407, 385, 361, 307, 283, 260, 231, 200, 169, 140, 113, 97, -142]}, "positions_Å": {"saddle 1": "Ru89 1.36 5.43 12.31; Ru93 2.70 7.80 12.31; Ru94 0.05 7.75 12.37; C101 0.01 5.40 16.63; S102 1.08 6.14 15.43; O103 0.54 7.33 14.78; O104 2.22 6.33 16.33; O105 1.38 5.12 14.39; H106 -0.84 4.93 16.17; H107 -0.28 6.21 17.30; H108 0.64 4.68 17.15; O173 3.14 8.42 15.37; H174 2.90 7.57 15.78; H175 4.06 8.37 15.09", "the surface after the step": "Ru89 1.34 5.49 12.28; Ru93 2.64 7.77 12.27; Ru94 0.06 7.76 12.26; O173 1.31 7.09 13.86; H175 0.93 7.45 14.69"}, "notes_on_the_results": {"doubts": ["The search met a form of the surface 0.23 eV below the one that it began from, and energies count from the lower. A state that doesn't share that form may be too high by about as much."]}}], "rates": {"about": "Rates are by transition-state theory, from each named method's energies on r²SCAN+rVV10's structures, with a value for each temperature. The spread is the range of the methods' logarithms. rev-vdW-DF2 and optB88-vdW are close kin, so their agreement shows little. Gases are ideal, with their translation, rigid rotation, symmetry number and spin. Calculated vibrations are r²SCAN+rVV10's harmonic ones, of the whole molecule and of the surface's light atoms that it engages. A small imaginary one counts as real, and any under 50 cm⁻¹ is raised to that. Every site is taken to cover 0.2 nm², to match the calculated one, to ignore its neighbours and to trap each molecule that strikes it while it's empty. Desorption follows from that by detailed balance. “At once” marks a constant over kT/h, about 10¹³ s⁻¹, where this theory fails and no spread is given. A reaction's rate is how fast an unreacted site is converted for good, if that were its only reaction. A layer's group that leaves as a molecule counts as lost only once it's in the gas. The rate includes the wait for a molecule, so it can't exceed the collisions, and methods that all reach that limit may still differ on the barrier. Tunnelling, other conformers and a weakly bound molecule's free gliding are left out, so the spread isn't the whole error. These are single steps on an ideal face, and not rates of growth.", "celsius": [150, 250, 350, 450], "gas_pressure_Pa": 10, "log10_collisions_with_a_site_per_second": [4.8, 4.7, 4.7, 4.7], "the_whole_molecule": {"vibrations": "calculated", "entropy_of_adsorption_J_per_mol_K_at_250_C_and_1_bar": -120, "desorption": {"log10_prefactor_per_second_at_250_C": 14.8, "arrhenius_activation_energy_eV_at_250_C": {"r²SCAN+rVV10": 0.42, "rev-vdW-DF2": 0.37, "optB88-vdW": 0.4}, "log10_rate_constant_per_second": {"r²SCAN+rVV10": [9.7, 10.7, 11.3, 11.8], "rev-vdW-DF2": [10.3, 11.2, 11.8, 12.1], "optB88-vdW": [9.9, 10.9, 11.5, 11.9], "spread": [0.6, 0.5, 0.5, 0.3]}}, "log10_share_of_sites_taken_if_it_did_not_react": {"r²SCAN+rVV10": [-5.0, -6.0, -6.7, -7.1], "rev-vdW-DF2": [-5.6, -6.5, -7.1, -7.5], "optB88-vdW": [-5.2, -6.1, -6.8, -7.2], "spread": [0.6, 0.5, 0.4, 0.4]}}, "reactions": [{"equation": "CH₃O₃S* + H₂O → MeSO₃H + OH*", "vibrations": "calculated", "over_its_transition_state_from_the_bound_molecule": {"log10_prefactor_per_second_at_250_C": 10.8, "arrhenius_activation_energy_eV_at_250_C": {"r²SCAN+rVV10": 2.35, "rev-vdW-DF2": 2.69, "optB88-vdW": 2.54}, "log10_rate_constant_per_second": {"r²SCAN+rVV10": [-17.3, -11.9, -8.3, -5.6], "rev-vdW-DF2": [-21.3, -15.1, -11.0, -8.0], "optB88-vdW": [-19.5, -13.7, -9.8, -6.9], "spread": [4.0, 3.2, 2.7, 2.4]}}, "log10_reverse_rate_constant_per_second": {"r²SCAN+rVV10": [-10.5, -6.6, -4.0, -2.1], "rev-vdW-DF2": [-14.1, -9.5, -6.4, -4.2], "optB88-vdW": [-13.5, -9.0, -6.0, -3.8], "spread": [3.6, 2.9, 2.4, 2.1]}, "desorption_of_its_by_product": {"log10_prefactor_per_second_at_250_C": 16.7, "arrhenius_activation_energy_eV_at_250_C": {"r²SCAN+rVV10": 1.09, "rev-vdW-DF2": 0.99, "optB88-vdW": 1.15}, "log10_rate_constant_per_second": {"r²SCAN+rVV10": [3.6, 6.1, 7.8, 9.0], "rev-vdW-DF2": [4.8, 7.1, 8.6, 9.7], "optB88-vdW": [2.9, 5.6, 7.3, 8.6], "spread": [1.9, 1.5, 1.3, 1.1]}}, "log10_chance_that_a_colliding_molecule_reacts_before_it_leaves": {"r²SCAN+rVV10": [-27.0, -22.6, -19.6, -17.4], "rev-vdW-DF2": [-31.6, -26.3, -22.7, -20.1], "optB88-vdW": [-29.4, -24.5, -21.2, -18.8], "spread": [4.6, 3.7, 3.1, 2.7]}, "log10_rate_per_site_per_second": {"r²SCAN+rVV10": [-22.2, -17.9, -14.9, -12.8], "rev-vdW-DF2": [-26.8, -21.6, -18.0, -15.5], "optB88-vdW": [-24.6, -19.8, -16.5, -14.2], "spread": [4.6, 3.7, 3.1, 2.7]}}]}, "notes_on_the_results": {"doubts": ["The layer is crowded, in that its weakest molecule gains 1.0 eV less than a lone one in r²SCAN+rVV10. Any one molecule's loss can relieve that, so a fast loss may only thin the layer."]}, "run_times": ["r²SCAN+rVV10 relaxation, with the learned potential PET-MAD choosing the steps, 6 runs (166 to 175 atoms): 289 to 832 s each on 16 vCPUs (AMD EPYC, Intel Xeon).", "r²SCAN+rVV10 single point, with a search for lower electronic states, 15 runs (166 to 175 atoms): 1,851 to 6,369 s each on 16 vCPUs (AMD EPYC, Intel Xeon).", "r²SCAN+rVV10 relaxation of a molecule in the DFT code, with the learned potential PET-MAD choosing the steps, 2 runs (3 to 9 atoms): 14 to 27 s each on 8 vCPUs (AMD EPYC, Intel Xeon).", "r²SCAN+rVV10 single point of a molecule in the DFT code, with a search for lower electronic states, 2 runs (3 to 9 atoms): 15 to 33 s each on 8 vCPUs (AMD EPYC, Intel Xeon).", "search for the step's paths with the learned potential PET-MAD and D3(BJ) (175 atoms): 11,605 s on 32 vCPUs (AMD EPYC).", "r²SCAN+rVV10 search for saddles and their ends in the DFT code, with the learned potential PET-MAD choosing the steps (175 atoms): 17,531 s on 16 vCPUs (AMD EPYC).", "anneals by molecular dynamics, and relaxations with a learned potential, and not DFT (166 atoms): 63 s on one shared H100.", "rev-vdW-DF2 single point of a molecule in the DFT code, with a search for lower electronic states, 2 runs (3 to 9 atoms): 9 to 43 s each on 8 vCPUs (AMD EPYC, Intel Xeon).", "optB88-vdW single point of a molecule in the DFT code, with a search for lower electronic states, 2 runs (3 to 9 atoms): 16 to 34 s each on 8 vCPUs (AMD EPYC, Intel Xeon).", "RPBE single point of a molecule in the DFT code, with a search for lower electronic states, 2 runs (3 to 9 atoms): 6 to 27 s each on 8 vCPUs (AMD EPYC, Intel Xeon).", "rev-vdW-DF2 single point, with a search for lower electronic states (172 atoms): 1,354 s on 16 vCPUs (Intel Xeon).", "optB88-vdW single point, with a search for lower electronic states (172 atoms): 2,427 s on 16 vCPUs (Intel Xeon).", "RPBE single point, with a search for lower electronic states (172 atoms): 2,399 s on 16 vCPUs (Intel Xeon).", "a run of the DFT code that needed more memory, 2 runs (175 atoms): 5,808 to 21,994 s each on 16 vCPUs (Intel Xeon).", "rev-vdW-DF2 single points on 6 structures in the DFT code, with a search for lower electronic states (175 atoms): 7,229 s on 32 vCPUs (Intel Xeon).", "optB88-vdW single points on 6 structures in the DFT code, with a search for lower electronic states (175 atoms): 2,837 s on 32 vCPUs (Intel Xeon).", "RPBE single points on 6 structures in the DFT code, with a search for lower electronic states (175 atoms): 4,695 s on 16 vCPUs (AMD EPYC).", "r²SCAN+rVV10 force constants by finite differences in the DFT code, 7 runs (166 to 175 atoms): 1,389 to 9,893 s each on 16 vCPUs (AMD EPYC, Intel Xeon).", "r²SCAN+rVV10 force constants by finite differences in the DFT code, 2 runs (3 to 9 atoms): 57 to 682 s each on 8 vCPUs (AMD EPYC, Intel Xeon)."]}